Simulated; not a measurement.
{"formula": "Mn2FeAl", "space_group": "Pmmm", "property": "relaxed structure and formation energy", "method": {"name": "r²SCAN", "program": "dft", "known_error": "On magnetic metals in our tests, it missed measured formation enthalpies by 0.08 eV per atom and volumes by 2% on average. Its competing phases and elements may have used one too. Put on one zero, their energies agreed within 0.13 meV per atom in nine of ten, but about one magnetic run in fifty ended in another state."}, "notes": ["A learned potential took the relaxation's first steps, and DFT finished it. No distortion of lower symmetry was looked for, except any that an order of spins or orbitals brings, so the crystal may be unstable against one.", "The hull is built from a list of measured and predicted phases of these elements, in the same method. Most of those were relaxed by a learned potential and then loosely by DFT, which in a few left the potential's cell as it was.", "In our tests the cohesive energies of 22 transition metals missed by 0.4 eV per atom on average, and a compound carries its elements' errors in proportion.", "The states at the Fermi level are averaged over about 0.1 eV.", "A label such as Mn1 counts that element's sites, in the structure's order.", "The formation energy is relative to antiferromagnetic δ-Mn (lower in r²SCAN than its usual form), ferromagnetic bcc Fe and fcc Al.", "r²SCAN puts the magnetic metals Cr, Fe and Co too low in energy beside many of their compounds, so one that has been made can seem unstable, most of all where that element is among its competing phases. In our tests, the formation energies of CoSb, Co₂P, Zr₂Co, HfCo₂, FeGe, FeSi and Cr₃Si lay about 0.1 to 0.2 eV per atom above measured ones, but those of Pt's alloys with Cr or Fe (CrPt₃, FePt, FePt₃ and Fe₃Pt) lay about as far below.", "r²SCAN can give a metal moments that are too large, or that the real one lacks, and can choose the wrong order.", "r²SCAN's large moments on Mn made several metals' volumes over 5% too large in our tests."], "caution": "Some of these results are doubtful; see the notes after them.", "structure": {"cell": {"a": 3.786, "b": 3.852, "c": 3.643}, "sites": [["Mn", "1a", 0, 0, 0], ["Mn", "1f", 0.5, 0.5, 0], ["Fe", "1d", 0.5, 0, 0.5], ["Al", "1g", 0, 0.5, 0.5]], "relaxed_in": "r²SCAN", "before_relaxation": {"source": "a calculated one from the Alexandria database", "space_group": "Pmmm", "cell": {"a": 3, "b": 3.915, "c": 4.07}, "sites": [["Mn", "1a", 0, 0, 0], ["Mn", "1f", 0.5, 0.5, 0], ["Fe", "1d", 0.5, 0, 0.5], ["Al", "1g", 0, 0.5, 0.5]]}}, "values": {"formation_energy_eV_per_atom": -0.157, "energy_above_hull_meV_per_atom": 29, "cohesive_energy_eV_per_atom": 3.84, "band_gap_eV": 0.0, "states_at_fermi_level_per_eV_per_atom": 0.49, "unenhanced_sommerfeld_coefficient_mJ_per_K2_per_mol_of_atoms": 1.16, "density_g_per_cm3": 6.02, "volume_Å3_per_atom": 13.28, "magnetic_order": "antiferromagnetic", "kind_of_order_is_decided_in_this_method": true, "net_moment_μB_per_formula_unit": 0.0, "dimensions_of_bonding": 3, "is_polar": false, "nearest_neighbours_Å": {"Mn–Al": 2.63, "Mn–Fe": 2.63}, "neighbours": {"Mn1": "4 Fe at 2.63 Å, 4 Al at 2.65 Å and 4 Mn at 2.70 Å [cuboctahedron]", "Mn2": "4 Al at 2.63 Å, 4 Fe at 2.65 Å and 4 Mn at 2.70 Å [cuboctahedron]", "Fe": "8 Mn (4 at 2.63 and 4 at 2.65 Å) and 4 Al at 2.70 Å [cuboctahedron]", "Al": "8 Mn (4 at 2.63 and 4 at 2.65 Å) and 4 Fe at 2.70 Å [cuboctahedron]"}, "shortest_distances_of_other_pairs_Å": {"Fe–Fe": 3.64, "Al–Al": 3.64}, "lowest_mixture_of_other_formulas": [{"formula": "Mn3Al", "space_group": "I4/mmm", "share_of_atoms": 0.667, "formation_energy_eV_per_atom": -0.186, "structure_is_from": "our own calculations"}, {"formula": "Fe3Al", "space_group": "R-3m", "share_of_atoms": 0.333, "formation_energy_eV_per_atom": -0.188, "structure_is_from": "our own calculations"}], "energy_above_that_mixture_meV_per_atom": 29}, "notes_on_the_results": {"notes": ["The crystal's relaxation moved far from the starting structure.", "The crystal's structure is within 0.1 Å of space group P4/mmm.", "Another structure of this formula, one built by analogy with a form of Co₂FeAl, in space group Fm-3m, lies 29 meV per atom above the crystal.", "In its magnetic order, a distortion shifts atoms by up to 0.07 Å, which is averaged out in the structure that is given."]}, "run_times": {"relaxation_and_ground_state": ["The learned potential PET-OMat, first guess at the structure, which DFT may not use (4 atoms): 12 s on 4 vCPUs (AMD EPYC).", "r²SCAN single point, 15 runs (spin-polarised): from 9 s (4 atoms, 200 k-points) to 39 s (8 atoms, 432 k-points, light settings) on 4 vCPUs (AMD EPYC), summing to 4.3 min.", "r²SCAN single point, 2 runs (8 atoms, spin-polarised): 10 s (432 k-points, light settings) and 14 s (880 k-points) on 16 vCPUs (AMD EPYC).", "r²SCAN relaxation, 6 runs (spin-polarised): from 10 s (4 atoms, 686 k-points, 6 steps) to 42 s (8 atoms, 7×7×7 k-mesh, 13 steps) on 16 vCPUs (AMD EPYC), summing to 2.0 min.", "r²SCAN single point, 2 runs (4 atoms, 882 k-points, spin-polarised, light settings): 58 to 95 s each on 4 vCPUs (AMD EPYC).", "r²SCAN single point with band energies (8 atoms, 880 k-points, bands at 342 k-points, spin-polarised): 24 s on 16 vCPUs (AMD EPYC).", "Together these used 73 vCPU-minutes."]}}